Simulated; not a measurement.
{"formula": "Ba2YCu3O7", "space_group": "Pmmm", "property": "surface energy and work function", "of": {"face": "(1 0 0)", "terminations": ["Ba2YO2, with Cu3O5 at 1.91 Å beneath it as cut", "Cu3O5, with Ba2YO2 at 1.91 Å beneath it as cut"]}, "method": {"name": "r²SCAN on a slab", "program": "dft", "known_error": "In our r²SCAN tests on four faces of Fe and Ni, work functions were 0.25 to 1.0 eV too low, and Fe's mean surface energy matched measurement; other magnets' are untested."}, "notes": ["The slab was started in the crystal's magnetic order, and no other was tried at the face.", "The surface stress is rough: in our test on one face of a metal, it went from 0.8 to 1.9 N/m with the mesh and the thickness.", "The moments are sizes, for each element's outermost atoms, however deep those lie. Each is within a sphere whose radius is about 0.4 of its atom's shortest bond, so a change in that bond at the face changes the value by that alone.", "The cut breaks 17.8 Ba–O (2.73 to 2.97 Å), 4.4 Cu–O (1.93 Å) and 4.4 Y–O (2.38 Å) bonds per nm², for the two new faces together.", "The slab's two sides differ, so its energy and stress are their means, and any pair of numbers is in the order of the terminations.", "The slab is bare and stoichiometric. A learned potential (PET-OMat) chose its cut and starting positions, from which r²SCAN relaxed it, with its middle held. A reconstruction may have been missed, and no other thickness was tried.", "The remaining notes are on the crystal's structure and ground state.", "Without a U, r²SCAN can turn an insulating oxide or halide with moments into a metal.", "r²SCAN can give a metal moments that are too large, or that the real one lacks, and can choose the wrong order."], "values": {"mean_surface_energy_J_per_m2": 1.43, "work_function_eV": [1.42, 6.28], "mean_tensile_surface_stress_averaged_over_directions_N_per_m": 1.7, "outer_atoms_move_out_from_slab_middle_A": [{"O": 0.14, "Ba": -0.16, "Y": -0.14}, {"O": {"least": -0.26, "greatest": -0.06}, "Cu": {"least": -0.03, "greatest": 0.1}}], "moment_within_spheres_of_topmost_atoms_μB": [{"Cu": 0.45}, {"Cu": {"least": 0.04, "greatest": 0.53}}], "their_moment_within_spheres_in_the_crystal_μB": [{"Cu": {"least": 0.01, "greatest": 0.4}}, {"Cu": {"least": 0.01, "greatest": 0.4}}]}, "measured": ["Measured on YBa2Cu3O7 (Pmmm): work function 6.1 eV (approximate)."], "structure": {"cell": {"a": 3.82, "b": 3.868, "c": 11.638}, "sites": [["Ba", "2q", 0, 0, 0.318], ["Y", "1a", 0, 0, 0], ["Cu", "1h", 0.5, 0.5, 0.5], ["Cu", "2t", 0.5, 0.5, 0.1455], ["O", "1d", 0.5, 0, 0.5], ["O", "2r", 0, 0.5, 0.1222], ["O", "2s", 0.5, 0, 0.1223], ["O", "2t", 0.5, 0.5, 0.3411]], "relaxed_in": "r²SCAN", "starting_structure": "a measured one from the Crystallography Open Database", "slab": {"atoms": 78, "thickness_A": 11.5, "surface_cell": {"a": 7.74, "b": 12.26, "gamma": 108.4}}}, "ground_state": {"method": "r²SCAN", "program": "dft", "energy_above_hull_meV_per_atom": 9, "magnetic_order": "antiferromagnetic"}, "run_times": {"this_property": ["The learned potential PET-OMat, first guess at the structure, which DFT may not use (26 atoms): 13 s on 4 vCPUs (AMD EPYC).", "The learned potential PET-OMat, screening and relaxations of candidate slabs, 4 runs: from 70 s (at most 96 atoms, 1 face) to 3.0 min (at most 140 atoms, 6 faces) on 16 vCPUs, summing to 7.0 min.", "r²SCAN relaxation in a fixed cell, 3 runs (spin-polarised, cell with vacuum): from 35 s (26 atoms, 49 k-points, 4 steps) to 6.0 min (78 atoms, 15 k-points, 7 steps) on 16 vCPUs (AMD EPYC), summing to 10 min.", "r²SCAN relaxation in a fixed cell (26 atoms, 49 k-points, spin-polarised, cell with vacuum, 4 steps): 3.8 min on 4 vCPUs (Intel Xeon Platinum 8175M).", "r²SCAN single point (26 atoms, 100 k-points, spin-polarised, cell with vacuum): 5 s on one H100 GPU.", "r²SCAN single point, 5 runs (spin-polarised): from 2.2 min (26 atoms, 600 k-points) to 5.0 min (78 atoms, 64 k-points, cell with vacuum) on 16 vCPUs (AMD EPYC), summing to 16 min.", "Together these used 9.1 vCPU-hours and 5 s of an H100.", "These runs were for 3 cuts of its faces together."]}}